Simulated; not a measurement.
{"formula": "SbSeI", "space_group": "Pnma", "property": "relaxed structure and ground state", "method": {"name": "OFR2", "program": "VASP 6.6.1", "in_general": "The crystal is relaxed with density functional theory in VASP, a plane-wave PAW code, using OFR2, a meta-GGA functional that takes the density's Laplacian in place of the orbitals' kinetic energy, with spin. DFT starts from a learned potential's guess (PET-MAD or PET-OMat) where that lies near the starting structure, and from the starting structure too where the guess goes far. A few collinear magnetic orders are tried wherever a moment survives, and the relaxation keeps the starting symmetry unless such an order lowers it. All this is at 0 K, for perfectly ordered crystals, without zero-point energy, spin–orbit coupling, a Hubbard U or long-range dispersion forces. VASP gives the energies, forces and stresses, and our own optimiser moves the atoms and the cell, with the stress corrected for the finite cutoff. In our tests 14 of 17 magnets with up to four atoms gave a result, for 4 to 38 core-hours each, and most larger ones hadn't after three hours on 16 CPUs. Its stress missed its energy's slope by enough to move the volumes of elemental H, Mn and Fe by 4 to 5%, and its forces on Zr were noisy by up to 0.08 eV/Å. Two elements that it doesn't take here converged in it to energies that seem too low by over 0.1 eV per atom, and a compound could do the same.", "caveats": ["Spin–orbit coupling, which is left out, may narrow this gap. In our tests on 207 iodides, pooled over methods from PBE and r²SCAN to hybrids and G₀W₀, it took 0.2 eV off the gap in the median, and up to 0.5.", "In our tests this functional took one or more elements, which it isn't run on, to energies that seem too low by over 0.1 eV per atom. A compound could do the same."]}, "structure": {"cell": {"a": 8.742, "b": 4.108, "c": 10.549}, "sites": [["Sb", "4c", 0.1148, 0.25, 0.1295], ["Se", "4c", 0.3331, 0.25, 0.4556], ["I", "4c", 0.0204, 0.25, 0.6772]], "relaxed_in": "OFR2", "starting_structure": "a measured one from the Crystallography Open Database", "before_relaxation": {"space_group": "Pnma", "cell": {"a": 8.698, "b": 4.127, "c": 10.412}, "sites": [["Sb", "4c", 0.1183, 0.25, 0.1285], ["Se", "4c", 0.3346, 0.25, 0.4518], ["I", "4c", 0.0156, 0.25, 0.6735]]}}, "values": {"volume_Å3_per_atom": 31.57, "density_g_per_cm3": 5.74, "formation_energy_eV_per_atom": -0.331, "band_gap_eV": 1.46, "least_direct_gap_eV": 1.5, "magnetic_order": "none"}, "measured": ["Measured at an unlisted temperature: a = 8.698 Å, b = 4.127 Å and c = 10.412 Å (Ibanez et al., Journal of Solid State Chemistry, 1983; COD 1008204). The relaxed volume is 1.4% larger. In the measured cell, the relaxed fractional coordinates put every atom within 0.06 Å of its measured place."], "notes_on_the_results": {"notes": ["Relaxed SbSeI: space group Pnma, 12 atoms in the primitive cell, 31.57 Å³ per atom, 5.74 g/cm³", "Neighbours: Sb has 3 Se (1 at 2.62 and 2 at 2.79 Å) and 2 I at 3.13 Å. Se has 3 Sb (1 at 2.62 and 2 at 2.79 Å). I has 2 Sb at 3.13 Å (82° apart). The shortest Sb–Sb distance is 3.96 Å.", "The strongest bonds, judged by their lengths, form chains, and the shortest contact between those is Se–I at 3.60 Å.", "Formation energy: −0.331 eV per atom, from rhombohedral Sb (space group R-3m), trigonal Se (space group P3_121) and solid I₂ (space group Cmce).", "Magnetism: no moments survive from a start with parallel spins.", "Band gap (OFR2): 1.46 eV, indirect, from a point near k = (0, 0, 0.41) to a point near k = (0.37, 0, 0.42). At their nearest, the two edges' k-points lie 0.26 Å⁻¹ apart. The least direct gap is 1.50 eV, at a point near k = (0.26, 0, 0.34). Spin–orbit coupling, which is left out, may narrow this gap. In our tests on 207 iodides, pooled over methods from PBE and r²SCAN to hybrids and G₀W₀, it took 0.2 eV off the gap in the median, and up to 0.5. Here k is in the reciprocal axes of the conventional cell."]}, "run_times": {"this_calculation": ["VASP, OFR2 single point (12 atoms, 12 k-points, spin-polarised, light settings): 5.3 min on 4 vCPUs (AMD EPYC).", "The learned potential PET-OMat, finite-difference Hessian to precondition DFT's relaxation, 2 runs (12 atoms): 11 to 12 s each on 4 vCPUs.", "VASP, OFR2 relaxation, 2 runs (12 atoms): 3.9 min (60 k-points, 3 steps) and 8.6 min (12 k-points, 5 steps) on 16 vCPUs (AMD EPYC).", "VASP, OFR2 single point with band energies (12 atoms, 36 k-points, bands at 177 k-points): 18 min on 16 vCPUs (AMD EPYC).", "Together these used 8.4 vCPU-hours."]}}